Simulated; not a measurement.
{"formula": "TlAgHgTe2", "space_group": "C2/m", "property": "Bader charges", "method": {"name": "r²SCAN+rVV10, with Bader's analysis of the density", "program": "our DFT code", "known_error": "In our tests on over 100 crystals, our DFT code's and VASP's mean charges of an element differed by 0.01 e in the median, and by about 0.3 e at most, in perchlorates, where our DFT code's match a calculation with all the electrons."}, "notes": ["Sites are numbered by element in the order of the structure's list, and are given only where an element's atoms differ by 0.05 e or more.", "A Bader charge is not an oxidation state: in a salt it's usually smaller, and in an alloy it also counts how the atoms share the space.", "Our own script averages the atoms' charges, and gives any maximum of the density on a bond between two like atoms of a non-metal or metalloid to those atoms.", "The values leave out spin–orbit coupling.", "The remaining notes are on the crystal's structure and ground state.", "r²SCAN+rVV10 puts Cu's and Ag's filled d levels too high, so such a compound's gap is typically 0.6 to 1.1 eV too narrow, and can close.", "With spin–orbit coupling a gap in r²SCAN+rVV10 is usually too narrow, so it needn't be nearer the real one than the gap without."], "structure": {"cell": {"a": 17.646, "b": 4.638, "c": 7.65, "beta": 101.2}, "sites": [["Tl", "4i", 0.2635, 0, 0.1888], ["Ag", "4i", 0.1357, 0, 0.5347], ["Hg", "4i", 0.5013, 0, 0.2271], ["Te", "4i", 0.0878, 0, 0.8532], ["Te", "4i", 0.3418, 0, 0.6487]], "relaxed_in": "r²SCAN+rVV10", "starting_structure": "a calculated one from the Alexandria database"}, "values": {"mean_charges_e": {"Tl": 0.46, "Ag": 0.1, "Hg": 0.14, "Te": -0.35}, "charges_of_unlike_sites_e": {"Te1": -0.3, "Te2": -0.4}, "mean_basin_volumes_Å3": {"Tl": 29.4, "Ag": 23.7, "Hg": 28.9, "Te": 35.7}}, "ground_state": {"method": "r²SCAN+rVV10", "program": "our DFT code", "energy_above_hull_meV_per_atom": 41, "magnetic_order": "none"}, "run_times": {"this_property": ["Our DFT code, r²SCAN+rVV10 single point with Bader charges (10 atoms, 144 k-points): 16 s on 16 vCPUs (Intel Xeon)."]}}